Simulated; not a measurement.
{"material": "amorphous SiO₂/largely crystalline HfO₂ with an oxide layer of 50% Ca and 50% Mg, at 10.9×10¹⁴ cations/cm²", "family": "thinner and thicker dipole layers between amorphous silica and largely crystalline hafnia", "design": {"dopant": "Ca", "codopant": "Mg", "share": 50, "cations": 12}, "added_cations_1e14_per_cm2": {"Ca": 5.44, "Mg": 5.44}, "method": "Learned potentials made this structure. NEP89 quenched the two films, and PET-MAD relaxed them, and then, with every mass set to 25 u, melted the middle of the stack at 5000 K, held it at 3200 K for 4.5 ps, cooled it to 1400 K in 9 ps and then to 100 K, and relaxed it. r²SCAN at 500 eV (PAW, Γ point, dipole correction) then relaxed it for up to 12 steps, towards 0.12 eV/Å. Atoms tagged 0 stayed where the potentials put them, and those tagged 2 moved as one body. The undoped stacks' and crystalline oxides' values were calculated beforehand in the DFT code, with the same PAW files. A threshold shift is the vacuum step of a blank, which is the same stack with a layer of HfO₂, less this stack's. The blank's layer has as many cations as this one. What HSE06 adds to the blank is taken from a blank with eight. No cell was tested for whether bonds still join the silica to the hafnia.", "check_against_measurements": "At this dose the method failed its check. With La, Al and Y, mean shifts from the blank were 0.37 V off, where predicting no shift gives 0.29, though the three came out in the measured order. From the stack with no layer, which wasn't the check's zero, they were 0.20 V off. The measured values were interpolated or scaled from other doses, and the other elements and quantities are unchecked at this one. No measured shift was compared for Ca. Measured with Mg alone, in other stacks: −0.2 V (Ritzenthaler et al., ICICDT 2015) and −0.5 V (Sato et al., VLSI Symposium 2008), both at unknown doses.", "limits": "There is no silicon channel, gate metal or fixed charge, and the layer was put at the interface by hand. The potentials have no explicit long-range electrostatics. PET-MAD's energies favour large dipoles more than r²SCAN's do, so it probably exaggerates differences between layers. The slab's free faces can set its gap. The melt's height is fixed by an assumed volume for each oxide, which the added thickness mostly repeats.", "note": "This is one small glass. Its step scatters from glass to glass by 0.6 to 1.2 V, depending on the layer, so only the mean of many is a prediction. A state's shares are as the DFT code divides it among the atoms, and another division would give other shares.", "zero_of_the_shifts": "The blank only adds HfO₂ to HfO₂, which should shift nothing, yet its vacuum step lies 0.41 ± 0.05 V from that of the stack with no layer, for an unknown cause. So the zero of these shifts is unsure by about that much, and those from the blank were mostly more negative than the measured ones.", "threshold_shift_of_all_cells_V": {"mean": -1.0, "standard_error": 0.08, "cells": 127, "mean_from_the_stack_with_no_layer": -0.579}, "r2SCAN": {"vacuum_step_hafnia_less_silica_eV": 0.134, "slab_gap_eV": 3.977, "highest_filled_state_shares": {"O": 0.95, "Si": 0.0, "Hf": 0.05, "Ca": 0.0, "Mg": 0.01}, "lowest_empty_state_shares": {"O": 0.64, "Si": 0.25, "Hf": 0.01, "Ca": 0.06, "Mg": 0.04}, "threshold_shift_V": -1.698, "largest_force_left_eV_per_angstrom": 0.094, "dopants": {"Ca": {"effective_coordination_number": 4.88, "oxygen_bond_angstrom": 2.335, "share_of_its_oxygens_on_Si": 0.66, "share_of_its_oxygens_on_Hf": 0.55}, "Mg": {"effective_coordination_number": 4.12, "oxygen_bond_angstrom": 2.0, "share_of_its_oxygens_on_Si": 0.57, "share_of_its_oxygens_on_Hf": 0.57}}, "Si_O_Si_bridges": 38, "oxygens_on_one_Si": 20, "O_O_bonds": 0}, "structure_from_the_learned_potentials": {"cell_angstrom": [10.5, 10.5, 29.0], "elements": "O O O O O O Si O O O O O Si Si O O Si O O Si O O Si Si O O O Si O Si Si O O O O O Si O O O Si O O Si Si Si O Si Si Si Si Si O O Si Si O O O O O Si O O Si O O O O O O O Hf O Hf Hf O Hf Hf Hf O Hf O O O O O O O Hf Hf O Hf Hf O O O O Hf O O O Hf O O O O Hf O O O O O Hf O O O Hf Hf Hf O Hf O O O Hf Hf O O O O O O O O O O Hf Hf O O O Hf O O Ca Ca Mg O Ca Mg O O O O Ca O O O Mg Mg O O Ca Ca Mg Mg O", "tags": "110111010000111101000011111101010110011010100010111110011111100110000001211121212222122121212111212211212112111221112111122221221122122221211122111111111111111111111111", "positions_angstrom": [[9.777, 5.066, 12.404], [3.628, 2.273, 14.669], [5.738, 10.232, 6.2], [2.824, 7.52, 11.23], [8.734, 7.276, 13.454], [2.069, 9.683, 9.696], [6.43, 6.566, 7.429], [3.097, 5.074, 10.036], [1.25, 0.537, 7.314], [0.655, 1.933, 5.193], [3.642, 8.702, 6.639], [6.142, 5.999, 8.95], [6.648, 3.577, 12.847], [6.426, 6.903, 10.332], [10.049, 1.381, 9.022], [0.592, 0.251, 13.846], [0.728, 7.141, 7.83], [2.28, 1.732, 9.429], [9.621, 7.134, 5.283], [8.644, 1.46, 8.168], [10.139, 5.967, 7.587], [3.02, 0.403, 5.521], [3.368, 5.732, 15.545], [6.562, 2.297, 10.155], [6.369, 8.554, 10.179], [7.142, 3.265, 11.346], [7.743, 6.455, 11.143], [9.802, 2.696, 16.512], [0.461, 9.756, 5.088], [1.601, 8.391, 10.585], [0.999, 1.764, 8.35], [5.094, 6.542, 11.217], [2.16, 6.698, 7.177], [0.866, 7.454, 9.46], [7.323, 5.002, 13.347], [4.944, 6.432, 6.714], [1.363, 0.512, 5.697], [7.626, 2.45, 8.951], [6.844, 0.73, 10.773], [7.773, 0.113, 7.942], [3.22, 0.282, 9.443], [8.379, 9.39, 5.771], [7.037, 2.322, 13.779], [7.14, 9.61, 6.828], [4.124, 10.233, 6.578], [3.674, 7.267, 7.35], [2.627, 3.073, 12.286], [10.28, 2.947, 6.178], [3.69, 6.485, 10.296], [5.831, 9.909, 10.931], [8.111, 8.491, 14.361], [8.487, 5.948, 12.526], [8.468, 3.579, 16.521], [0.056, 8.493, 7.234], [9.87, 8.713, 5.782], [3.604, 3.387, 13.524], [8.372, 9.978, 13.836], [5.898, 9.712, 12.512], [1.943, 5.761, 16.398], [9.136, 1.198, 16.174], [0.859, 8.409, 14.779], [9.252, 5.818, 6.231], [8.962, 2.128, 6.716], [5.036, 2.53, 9.906], [1.392, 9.366, 13.493], [9.746, 4.379, 5.587], [3.961, 7.389, 8.945], [6.796, 8.162, 7.492], [7.65, 5.815, 6.636], [4.055, 0.388, 8.072], [0.745, 3.134, 7.494], [4.332, 10.409, 10.548], [5.108, 6.638, 22.382], [6.686, 4.464, 18.187], [5.11, 0.352, 18.365], [8.409, 5.565, 18.494], [5.107, 2.754, 23.855], [6.852, 8.335, 19.788], [3.358, 4.05, 23.485], [1.613, 0.437, 18.527], [1.608, 2.755, 23.858], [6.859, 9.302, 23.483], [10.358, 0.272, 22.097], [6.858, 2.801, 21.901], [6.662, 7.993, 14.891], [5.11, 8.007, 23.853], [5.108, 10.447, 23.907], [5.136, 9.432, 19.945], [3.356, 2.8, 21.9], [1.628, 5.75, 18.614], [3.358, 9.301, 23.483], [8.592, 9.365, 20.036], [6.856, 4.051, 23.485], [10.312, 3.195, 19.821], [6.893, 9.591, 18.062], [0.18, 2.328, 17.918], [3.358, 0.273, 22.093], [5.059, 4.158, 20.045], [8.606, 6.637, 22.383], [10.361, 8.051, 21.896], [8.498, 4.15, 20.003], [10.281, 10.055, 18.126], [10.358, 9.298, 23.484], [1.525, 1.68, 20.192], [3.359, 5.523, 22.096], [8.679, 6.886, 20.03], [5.059, 1.629, 20.2], [1.608, 6.637, 22.381], [1.728, 0.185, 16.362], [8.558, 6.338, 16.631], [2.944, 4.693, 14.306], [8.608, 8.006, 23.854], [8.608, 10.448, 23.912], [6.808, 2.97, 19.763], [3.286, 1.774, 18.211], [1.574, 4.219, 20.106], [10.359, 2.798, 21.903], [10.365, 10.237, 15.641], [10.357, 8.438, 19.688], [3.313, 3.034, 19.832], [10.323, 4.858, 18.39], [5.109, 1.388, 22.382], [3.359, 8.05, 21.898], [1.608, 5.196, 23.908], [5.108, 5.197, 23.91], [4.99, 5.588, 18.589], [1.608, 1.387, 22.385], [8.609, 2.756, 23.858], [0.503, 7.475, 17.932], [3.231, 4.436, 18.309], [8.604, 5.196, 23.911], [6.856, 5.523, 22.095], [1.568, 9.492, 20.007], [6.862, 8.051, 21.897], [1.608, 8.005, 23.852], [6.86, 0.275, 22.095], [1.609, 10.446, 23.91], [3.379, 8.346, 19.838], [10.357, 4.051, 23.487], [5.064, 6.878, 20.27], [3.41, 7.03, 18.29], [8.681, 1.7, 20.186], [8.61, 1.388, 22.386], [10.356, 5.523, 22.097], [6.773, 1.654, 18.235], [6.977, 5.142, 15.703], [2.452, 3.112, 16.496], [3.472, 0.43, 15.134], [3.288, 9.698, 18.252], [4.657, 8.035, 13.307], [7.269, 0.604, 12.834], [6.615, 6.974, 18.244], [5.055, 3.839, 12.946], [1.605, 6.957, 20.257], [2.981, 9.597, 13.723], [2.541, 8.337, 16.551], [0.907, 8.889, 11.976], [8.997, 8.659, 15.801], [3.69, 7.195, 15.035], [7.282, 8.119, 16.795], [10.287, 7.064, 16.099], [0.423, 3.088, 15.423], [5.018, 0.368, 16.343], [0.606, 3.618, 13.266], [6.895, 1.626, 15.984], [3.377, 3.276, 10.462], [8.452, 0.345, 18.732], [4.698, 5.158, 16.316]]}, "structure_after_r2SCAN": {"cell_angstrom": [10.5, 10.5, 29.0], "elements": "O O O O O O Si O O O O O Si Si O O Si O O Si O O Si Si O O O Si O Si Si O O O O O Si O O O Si O O Si Si Si O Si Si Si Si Si O O Si Si O O O O O Si O O Si O O O O O O O Hf O Hf Hf O Hf Hf Hf O Hf O O O O O O O Hf Hf O Hf Hf O O O O Hf O O O Hf O O O O Hf O O O O O Hf O O O Hf Hf Hf O Hf O O O Hf Hf O O O O O O O O O O Hf Hf O O O Hf O O Ca Ca Mg O Ca Mg O O O O Ca O O O Mg Mg O O Ca Ca Mg Mg O", "tags": "110111010000111101000011111101010110011010100010111110011111100110000001211121212222122121212111212211212112111221112111122221221122122221211122111111111111111111111111", "positions_angstrom": [[9.547, 4.654, 12.297], [3.252, 2.274, 14.621], [5.738, 10.232, 6.2], [2.745, 7.576, 11.201], [8.68, 6.872, 13.57], [2.027, 9.684, 9.604], [6.43, 6.566, 7.429], [3.05, 5.093, 10.029], [1.25, 0.537, 7.314], [0.655, 1.933, 5.193], [3.642, 8.702, 6.639], [6.142, 5.999, 8.95], [6.381, 3.439, 12.756], [6.384, 6.86, 10.364], [10.044, 1.388, 9.024], [0.206, 0.405, 13.6], [0.728, 7.141, 7.83], [2.26, 1.723, 9.409], [9.621, 7.134, 5.283], [8.644, 1.46, 8.168], [10.139, 5.967, 7.587], [3.02, 0.403, 5.521], [2.823, 5.685, 15.286], [6.44, 2.217, 10.068], [6.36, 8.506, 10.175], [6.87, 3.263, 11.239], [7.671, 6.369, 11.191], [9.194, 2.582, 16.227], [0.461, 9.756, 5.088], [1.522, 8.427, 10.518], [0.999, 1.764, 8.35], [5.02, 6.541, 11.215], [2.16, 6.698, 7.177], [0.835, 7.427, 9.434], [7.094, 4.821, 13.278], [4.944, 6.432, 6.714], [1.363, 0.512, 5.697], [7.589, 2.418, 8.939], [6.758, 0.673, 10.713], [7.773, 0.113, 7.942], [3.199, 0.281, 9.426], [8.379, 9.39, 5.771], [6.758, 2.127, 13.595], [7.14, 9.61, 6.828], [4.124, 10.233, 6.578], [3.674, 7.267, 7.35], [2.442, 2.88, 12.122], [10.28, 2.947, 6.178], [3.626, 6.51, 10.301], [5.765, 9.846, 10.907], [7.904, 8.184, 14.201], [8.359, 5.643, 12.514], [7.873, 3.479, 16.337], [0.056, 8.493, 7.234], [9.87, 8.713, 5.782], [3.28, 3.326, 13.412], [8.317, 9.594, 13.557], [5.775, 9.66, 12.482], [1.36, 5.706, 16.085], [8.529, 1.113, 15.753], [0.43, 8.522, 14.506], [9.252, 5.818, 6.231], [8.962, 2.128, 6.716], [4.912, 2.402, 9.754], [1.017, 9.507, 13.299], [9.746, 4.379, 5.587], [3.961, 7.389, 8.945], [6.796, 8.162, 7.492], [7.65, 5.815, 6.636], [4.055, 0.388, 8.072], [0.745, 3.134, 7.494], [4.26, 10.314, 10.532], [4.492, 6.46, 22.126], [6.063, 4.282, 17.935], [4.554, 0.172, 18.161], [7.802, 5.366, 18.243], [4.491, 2.576, 23.599], [6.281, 8.14, 19.537], [2.742, 3.872, 23.229], [1.031, 0.305, 18.275], [0.992, 2.577, 23.601], [6.243, 9.124, 23.227], [9.742, 0.094, 21.841], [6.242, 2.623, 21.645], [6.382, 7.751, 14.588], [4.494, 7.829, 23.597], [4.492, 10.269, 23.651], [4.564, 9.252, 19.708], [2.74, 2.622, 21.644], [1.034, 5.606, 18.395], [2.742, 9.123, 23.227], [8.032, 9.188, 19.768], [6.24, 3.873, 23.229], [9.71, 3.028, 19.571], [6.332, 9.417, 17.847], [-0.46, 2.174, 17.642], [2.742, 0.095, 21.837], [4.446, 3.999, 19.796], [7.99, 6.459, 22.127], [9.745, 7.873, 21.64], [7.896, 3.972, 19.753], [9.714, 9.944, 17.766], [9.742, 9.12, 23.228], [0.913, 1.528, 19.928], [2.743, 5.345, 21.84], [8.052, 6.703, 19.776], [4.449, 1.459, 19.942], [0.992, 6.459, 22.125], [1.214, 0.153, 16.13], [8.022, 6.197, 16.431], [2.532, 4.646, 14.034], [7.992, 7.828, 23.598], [7.992, 10.27, 23.656], [6.201, 2.816, 19.526], [2.695, 1.648, 17.95], [0.973, 4.064, 19.866], [9.743, 2.62, 21.647], [9.841, 10.131, 15.45], [9.78, 8.259, 19.451], [2.71, 2.886, 19.583], [9.74, 4.708, 18.144], [4.493, 1.21, 22.126], [2.743, 7.872, 21.642], [0.992, 5.018, 23.652], [4.492, 5.019, 23.654], [4.388, 5.44, 18.341], [0.992, 1.209, 22.128], [7.993, 2.578, 23.602], [-0.054, 7.325, 17.698], [2.62, 4.302, 18.056], [7.988, 5.019, 23.655], [6.24, 5.345, 21.839], [0.959, 9.34, 19.74], [6.246, 7.874, 21.641], [0.992, 7.827, 23.596], [6.244, 0.097, 21.839], [0.993, 10.268, 23.654], [2.791, 8.2, 19.598], [9.741, 3.873, 23.231], [4.469, 6.715, 20.01], [2.806, 6.897, 18.051], [8.092, 1.523, 19.942], [7.994, 1.21, 22.13], [9.74, 5.345, 21.841], [6.213, 1.482, 18.026], [6.374, 5.164, 15.468], [1.828, 3.034, 16.293], [2.982, 0.426, 15.038], [2.717, 9.569, 18.028], [4.314, 8.14, 13.25], [7.223, 0.427, 12.82], [6.018, 6.808, 17.951], [4.799, 3.754, 12.96], [0.994, 6.799, 20.018], [2.608, 9.693, 13.547], [1.983, 8.245, 16.324], [0.667, 8.958, 11.774], [8.597, 8.478, 15.696], [3.182, 7.157, 14.808], [6.821, 7.992, 16.575], [9.815, 6.738, 15.878], [-0.158, 3.023, 15.186], [4.541, 0.2, 16.141], [0.225, 2.919, 12.995], [6.239, 1.696, 15.828], [3.322, 3.274, 10.403], [7.873, 0.179, 18.494], [4.119, 5.115, 16.111]]}, "run_times": ["melt and quench of 2 cells with the learned potential PET-MAD, 64 runs (168 atoms): 3,122 to 6,261 s each on 4 vCPUs (AMD EPYC, Intel Xeon).", "r²SCAN relaxation, 127 runs (168 atoms): 114 to 1,164 s each on 16 vCPUs (AMD EPYC, Intel Xeon).", "HSE06 single point, 4 runs (168 atoms): 612 to 856 s each on 16 vCPUs (AMD EPYC, Intel Xeon)."]}